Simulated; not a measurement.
{"formula": "CoO", "space_group": "R-3m", "property": "relaxed structure and ground state", "method": {"name": "PBE+D3", "program": "dft", "in_general": "The crystal is relaxed with density functional theory in a plane-wave PAW code, using PBE+D3, with spin. That is PBE, a GGA functional, with the D3(BJ) correction for dispersion forces. DFT starts from a learned potential's guess (PET-MAD or PET-OMat) where that lies near the starting structure, and from the starting structure too where the guess goes far. A few collinear magnetic orders are tried wherever a moment survives, and the relaxation keeps the starting symmetry unless such an order lowers it. All this is at 0 K, for perfectly ordered crystals, without zero-point energy, spin–orbit coupling or a Hubbard U.", "caveats": ["The ground state's runs didn't search the filling of the open d or f shell, so a state of lower energy, perhaps with a gap, may have been missed."]}, "caution": "Some of these results are doubtful; see the notes after them.", "structure": {"cell": {"a": 2.898, "c": 7.972}, "sites": [["Co", "3a", 0, 0, 0], ["O", "3b", 0, 0, 0.5]], "relaxed_in": "PBE+D3", "starting_structure": "a measured one from the Crystallography Open Database", "before_relaxation": {"space_group": "Fm-3m", "cell": {"a": 4.263}, "sites": [["Co", "4a", 0, 0, 0], ["O", "4b", 0.5, 0.5, 0.5]]}}, "values": {"volume_Å3_per_atom": 9.66, "density_g_per_cm3": 6.44, "formation_energy_eV_per_atom": -0.636, "band_gap_eV": 0.0, "magnetic_order": "antiferromagnetic", "net_spin_moment_μB_per_formula_unit": 0.0, "largest_atomic_spin_moment_μB": 2.38}, "measured": ["Measured at an unlisted temperature, in space group Fm-3m: a = 4.263 Å (Sasaki et al., Proceedings of the Japan Academy Series B, 1979; COD 1533087). The relaxed volume is 0.2% smaller. The relaxed crystal is less symmetric than the measured one: its cell's shape differs by strains of up to 7.7%."], "notes_on_the_results": {"notes": ["Relaxed CoO: space group R-3m, 2 atoms in the primitive cell, 9.66 Å³ per atom, 6.44 g/cm³", "The crystal began in space group Fm-3m with 2 atoms in the primitive cell, and lost some of that symmetry.", "Neighbours: Co has 6 O at 2.14 Å [CoO₆ octahedron, angles 85 to 95°]. O has 6 Co at 2.14 Å. The shortest Co–Co distance is 2.90 Å.", "Formation energy: −0.636 eV per atom, from ferromagnetic hcp Co (space group P6_3/mmc) and O₂ molecules.", "D3's coefficients for Co aren't steady in this crystal. As its lengths go from 85% to 102%, their change moves D3's energy by 64 meV per atom, by the program s-dftd3. In our tests of HSE06+D3, crystals in which it moved by over 8 meV per atom typically came out 2% larger in volume than in r²SCAN+rVV10, and others 3% smaller. So this cell and its energy may be false.", "Magnetism: antiferromagnetic, with no net moment. Spins are parallel out to 2.90 Å, and opposed in all of the Co–Co pairs at 3.14 Å and in all at 4.27 Å. The spins form alternating (001) layers, 2.7 Å apart. In the usual cubic axes of the undistorted crystal, they are (111) layers. The pairs that O bridges at over 140° are Co–O–Co at 4.27 Å (180°), all opposed. The moments within atomic spheres, whose radii are about 0.4 of each atom's shortest bond and so grow with it, are Co ±2.38 μB.", "This is the lowest state found from 15 collinear starts. On the structure to which parallel spins first relaxed, rougher runs with fewer k-points give the states these energies in meV per Co, by the share of Co–Co pairs that are opposed: this order (half at 3.01 Å and all at 4.25 Å), −143; 1/4 at 3.01 Å and half at 4.25 Å, −90; 1/3 at 3.01 Å and 1/3 at 4.25 Å, −17.7; parallel, 0. With each relaxed and with the full k-points, this state lies 193 meV per Co below parallel spins. The list leaves out further states, from +4.1 up.", "Parallel spins gain 8.6 meV per Co on leaving the crystal's symmetry, under which the electrons share a degenerate level's orbitals equally. That comes from filling some of those orbitals rather than others, together with the distortion, and mostly from the filling if the atoms hardly move. The comparison of the orders allows for it.", "Band gap (PBE+D3): none, so it is a metal. The density of states at the Fermi level, averaged over about 0.1 eV, is 1.15 per eV per atom."], "on_the_method": {"caveats": ["D3's coefficients for Co aren't steady in this crystal. As its lengths go from 85% to 102%, their change moves D3's energy by 64 meV per atom, by the program s-dftd3. In our tests of HSE06+D3, crystals in which it moved by over 8 meV per atom typically came out 2% larger in volume than in r²SCAN+rVV10, and others 3% smaller. So this cell and its energy may be false.", "D3's coefficients change steeply with this crystal's size, which may have given it a false cell, energy, modulus or magnetic order."]}}, "run_times": {"this_calculation": ["PBE+D3 single point, 22 runs: from 1 s (2 atoms, 10×10×10 k-mesh, light settings) to 24 s (8 atoms, 256 k-points, spin-polarised, light settings) on 4 vCPUs (Intel Xeon), summing to 2.5 min.", "PBE+D3 relaxation, 5 runs (spin-polarised): from 32 s (4 atoms, 1,323 k-points, 2 steps) to 3.2 min (4 atoms, 864 k-points, 17 steps) on 4 vCPUs (Intel Xeon), summing to 7.0 min.", "PBE+D3 relaxation, 4 runs (4 atoms, spin-polarised): from 35 s to 1.9 min (both of those: 6,250 k-points, 6 steps) on 16 vCPUs (Intel Xeon), summing to 4.0 min.", "PBE+D3 single point with band energies (4 atoms, 6,250 k-points, bands at 582 k-points, spin-polarised): 12 s on 16 vCPUs (Intel Xeon).", "s-dftd3, D3 dispersion energies at several volumes (4 atoms): 1 s on 4 vCPUs (AMD EPYC).", "Together these used 1.7 vCPU-hours."]}}